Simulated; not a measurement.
{"formula": "Y8SiTe4S3", "space_group": "R-3m", "property": "plasma frequency and Fermi velocity", "method": {"name": "r²SCAN+rVV10", "program": "The DFT code and BoltzTraP2 26.3.1", "known_error": "In our tests on 28 metals, its plasma frequencies missed the measured ones by 13% in the median and were mostly too high, most of all in the magnets Fe and FeSn, at 1.7 and 2.6 times the measured."}, "notes": ["BoltzTraP2 interpolated the bands from 1064 irreducible k-points. The sums over the Fermi surface are at 300 K, without spin–orbit coupling. The plasma frequency is Drude's, unscreened. All electrons are taken to have one mean free path λ, which isn't calculated. Correlations that make electrons heavier are left out."], "values": {"plasma_frequency_eV": 3.11, "rms_fermi_velocity_1e5_m_per_s": 4.94, "resistivity_times_mean_free_path_1e-16_ohm_m2": 27.1, "lowest_plasma_frequency_eV": 2.06, "highest_plasma_frequency_eV": 3.52, "resistivity_times_mean_free_path_along_best_axis_1e-16_ohm_m2": 21.5, "resistivity_times_mean_free_path_along_worst_axis_1e-16_ohm_m2": 56.0}, "structure": {"cell": {"a": 8.181, "c": 20.987}, "sites": [["Y", "6c", 0, 0, 0.2647], ["Y", "18h", 0.1662, 0.8338, 0.0699], ["Si", "3a", 0, 0, 0], ["Te", "3b", 0, 0, 0.5], ["Te", "9d", 0.5, 0, 0.5], ["S", "9e", 0.5, 0, 0]], "relaxed_in": "r²SCAN+rVV10", "starting_structure": "a calculated one from the Alexandria database"}, "ground_state": {"method": "r²SCAN+rVV10", "program": "dft", "energy_above_hull_meV_per_atom": 20, "magnetic_order": "none"}, "notes_on_the_results": {"notes": ["The plasma frequency is 3.52 eV in the ab plane and 2.06 along c, with a root mean square of 3.11. On their own k-mesh, these sums have 0.38 states per eV and atom at the Fermi level.", "The resistivity times λ is 21.5 × 10⁻¹⁶ Ω m² in the ab plane and 56.0 along c, with a harmonic mean of 27.1."]}, "run_times": {"this_property": ["r²SCAN+rVV10 single point with band energies, 9 runs (16 atoms, 5×5×5 k-mesh): from 8 s (bands at 32 k-points) to 51 s (bands at 1,064 k-points) on 16 vCPUs (AMD EPYC), summing to 3.5 min.", "BoltzTraP2, band interpolation and Boltzmann transport, 5 runs (16 atoms, 6 bands): from 3 s (32 irreducible k-points) to 9 s (1,064 irreducible k-points) on 4 vCPUs (AMD EPYC), summing to 22 s.", "Together these used 58 vCPU-minutes."]}}